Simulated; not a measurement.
{"stack_from_the_bottom_up": "W(110) | 11 atomic planes of N-terminated TiN(111) | W(110)", "subject": "The electrical resistance and the adhesion of a thin crystalline layer between two conductors, as at the floor of a via in a chip's wiring.", "series": ["Conductors on both sides of 11 atomic planes of N-terminated TiN(111) (what changes is the conductor, and with it the match of the lattices)", "Films of N-terminated TiN(111) between two crystals of W(110) (what changes is the film's thickness)"], "method": {"structure": "Plane-wave PAW r²SCAN in our DFT code, at 0 K, with a smooth cutoff centred on 510 eV and no spin–orbit coupling. The slab has 197 atoms and 71 Å², with vacuum beyond it and a dipole correction. Its crystals share one plane lattice, at which each bulk was relaxed along the normal. Each lead's outer planes keep that bulk's spacing, and the upper ones move as one block. The rest was relaxed with 12 k-points in the plane and 0.2 eV of Gaussian smearing, without spin.", "search": "The learned potentials PET-MAD-XS and PET-MAD proposed forms, in 540 relaxations and short anneals. Those varied each crystal's translation and twin, and the number of each lead's atoms at its face (by whole formula units), which come from or go to its bulk. 2 of 2 independent searches ended within 0.01 J/m² of PET-MAD's lowest. r²SCAN relaxed 5 forms, and the lowest that kept both leads' crystals whole is given. The faces, their terminations and orientation, and the repeat were chosen, and not searched. The interfaces were kept sharp, so mixing and reaction weren't tried.", "resistance": "Landauer transmission at zero bias between two semi-infinite perfect crystals, from plane-wave PAW DFT in our DFT code, in r²SCAN, PBEsol, LAK (the meta-GGA of Lebeda, Aschebrock and Kümmel) and PBEsol+SOC (with spin–orbit coupling), all on one structure. The junction's potential comes from a slab of 297 atoms, with about 15 Å or more of each crystal, k-points that span 38 Å or more, a Gaussian smearing of 0.1 eV and no search for lower electronic states. Each crystal's potential comes from a bulk run of its own. The plane waves fade out smoothly around 510 eV in r²SCAN, 480 eV in PBEsol, 570 eV in LAK and 480 eV in PBEsol+SOC. The conductance per area, G, is averaged over the electrons' energies at 300 K, with the atoms at rest, and is summed over 74 inequivalent k-points in r²SCAN, on a fixed mesh of 18×8. With G₁ and G₂ the perfect crystals' ballistic conductances, the specific resistance is 1/G − (1/G₁ + 1/G₂)/2, a formula that takes the arriving electrons' directions to be randomised. 1 fΩ m² is 10⁻¹⁵ Ω m².", "adhesion": "The work of adhesion parts two materials. A bare lead is left with a perfect, pure face, for which any atoms come from or go to its bulk, and a film stays on its other side. The stack has the same layers from both ends, so only its upper side was parted. Each half keeps the stack's plane lattice, and was shaken and relaxed by r²SCAN, with no search for reconstructions. The energies are single points with 26 k-points and 0.15 eV of smearing, extrapolated to none, each with a search for lower electronic states, which tries other magnetic orders in r²SCAN only. PBEsol and RPBE use r²SCAN's structures, scaled evenly to their own mean volume of the two leads."}, "checks_and_errors": {"resistance": "This method missed its lab check. On sharp joins of 27 pairs of elemental metals, the main method differed from the resistances measured in cold, mostly sputtered multilayers by a factor of 1.8 on average, with 16 too high, and several off by over threefold. A magnet counted by a quarter of the sum of its two spins' resistances. Without the 4 pairs that mix most in those samples the mean factor was 1.6. Where two pairs' measurements differ by over 75%, it ordered them rightly 83% of the time. Through a layer of h-BN it was many orders of magnitude under the one measurement, whose transferred sheet may not have been in clean contact. We found no usable measurement for a conducting liner, a residue or a compound's join. As a second code, SIESTA with TBtrans repeated 88 of our smaller junctions in PBEsol, on the same structures and by the same formula. Of those, 53 had a liner or residue, and 81 were drawn at random. It gave no result on 2 more. It hadn't finished 2 more. Our DFT code's whole resistance differed from SIESTA's by a median 1.9%, and by at most 17%.", "adhesion": "Works of adhesion missed our lab check, on 12 similar pairs, nearly all with Cu. Clean cells at 0 K differed from the measurements, most of which were made hot, by 99% of their size on average (10 too high).", "our_tests_of_these_stacks": "In 12 stacks, longer leads with refined k-points moved the resistance by under 4%, but by 9% through graphene. In eight, denser k-points moved the work by under 1%. Relaxing 4 Å more of each lead moved the work by up to 3%, and the resistance by up to 4% in six joins and by 5, 9 and 21% through three crystalline films. In 11 such stacks drawn at random, a search of twice the effort from another seed found a form over 0.01 J/m² lower once, by 0.08 J/m². The match matters more: Mo(001) | TiN(001) | Mo(001) had about three times the resistance and twice the adhesion with Mo[100] along TiN[110], atom for atom, as with their cube axes aligned, at 8:9 cells.", "limits": "The film has no vacancies or grain boundaries, and its atoms are at rest, so it lacks a real film's own resistivity, and its resistance needn't rise with its thickness. A real liner is often amorphous, off its formula or oxidised. A small repeat has no widely spaced misfit dislocations, and fixes the crystals' orientation and strain."}, "layers_in_r²SCAN": {"lower W": {"crystal": "bcc", "surface_cells": 10, "principal_strains_in_the_plane_percent": [0.1, -0.6], "strain_along_the_normal_percent": 0.2}, "TiN": {"crystal": "rock salt", "surface_cells": 9, "principal_strains_in_the_plane_percent": [1.3, -0.1], "height_from_its_lowest_atom_to_its_highest_A": 12.31, "mean_and_largest_distance_of_an_atom_from_its_crystal's_site_A": [0.04, 0.16], "least_angle_between_its_closest_rows_of_metal_atoms_and_those_of_the_crystal_below_deg": 0}, "upper W": {"crystal": "bcc", "surface_cells": 10, "principal_strains_in_the_plane_percent": [0.1, -0.6], "strain_along_the_normal_percent": 0.2, "least_angle_between_its_closest_rows_of_metal_atoms_and_those_of_the_crystal_below_deg": 0}, "atoms_added_to_the_lower_and_the_upper_lead's_perfect_face": [-1, -1]}, "resistance": {"by_method": {"r²SCAN": {"specific_resistance_fOhm_m2": 2.28, "conductance_per_fOhm_m2": 0.2847, "perfect_crystal's_ballistic_conductance_per_fOhm_m2": 0.813, "percent_of_channels_reflected": 65.0, "change_in_the_resistance_on_every_other_k_point_percent": 4.1}, "PBEsol": {"specific_resistance_fOhm_m2": 2.21, "conductance_per_fOhm_m2": 0.3009, "perfect_crystal's_ballistic_conductance_per_fOhm_m2": 0.894, "percent_of_channels_reflected": 66.4, "change_in_the_resistance_on_every_other_k_point_percent": 0.5}, "LAK": {"specific_resistance_fOhm_m2": 2.3, "conductance_per_fOhm_m2": 0.2693, "perfect_crystal's_ballistic_conductance_per_fOhm_m2": 0.71, "percent_of_channels_reflected": 62.1, "change_in_the_resistance_on_every_other_k_point_percent": 3.2}, "PBEsol+SOC": {"specific_resistance_fOhm_m2": 2.83, "conductance_per_fOhm_m2": 0.2404, "perfect_crystal's_ballistic_conductance_per_fOhm_m2": 0.75, "percent_of_channels_reflected": 67.9, "change_in_the_resistance_on_every_other_k_point_percent": 1.3}}, "range_across_methods_as_percent_of_their_mean": 25.8, "what_it_adds_to_a_via_of_10_by_10_nm_in_r²SCAN_ohm": 22.8}, "adhesion": {"TiN | upper W": {"work_of_adhesion_J_m2": {"r²SCAN": 4.41, "PBEsol": 5.39, "RPBE": 3.7}, "work_functions_of_the_parted_faces_in_r²SCAN_eV": {"lower half": 6.78, "upper half": 4.85}}}, "with_copper_for_comparison": {"Cu(111) | 11 atomic planes of N-terminated TiN(111) | Cu(111)": {"specific_resistance_fOhm_m2": {"r²SCAN": 2.75, "PBEsol": 2.39, "LAK": 2.96}, "work_of_adhesion_J_m2": {"r²SCAN": 1.85, "PBEsol": 2.18, "RPBE": 0.94}}}, "bonds_and_charges_in_r²SCAN": {"lower W | TiN": {"spacing_of_the_two_first_layers_A": 1.25, "their_ranges_of_heights_A": [0.08, 0.08], "pairs_of_the_two_materials": {"W-N": {"shortest_A": 2.08, "within_2.59_A": {"per_nm2": 38.2, "mean_A": 2.15}}, "W-Ti": {"shortest_A": 2.95, "within_3.48_A": {"per_nm2": 38.2, "mean_A": 3.06}}}, "atoms_at_the_interface": {"lower W": {"W": {"atoms": 9, "mean_bader_charge_e": 0.82}}, "TiN": {"N": {"atoms": 9, "mean_bader_charge_e": -1.72}}}}, "TiN | upper W": {"spacing_of_the_two_first_layers_A": 1.25, "their_ranges_of_heights_A": [0.08, 0.08], "pairs_of_the_two_materials": {"N-W": {"shortest_A": 2.08, "within_2.59_A": {"per_nm2": 38.2, "mean_A": 2.15}}, "Ti-W": {"shortest_A": 2.95, "within_3.48_A": {"per_nm2": 38.2, "mean_A": 3.06}}}, "atoms_at_the_interface": {"TiN": {"N": {"atoms": 9, "mean_bader_charge_e": -1.72}}, "upper W": {"W": {"atoms": 9, "mean_bader_charge_e": 0.82}}}}, "the leads' deeper relaxed planes": {"lower W": {"W": {"atoms": 20, "mean_bader_charge_e": 0.02}}, "upper W": {"W": {"atoms": 20, "mean_bader_charge_e": 0.02}}}, "net_bader_charge_e_per_nm2": {"lower W": 10.8, "TiN": -21.6, "upper W": 10.8}}, "structure": {"about": "The relaxed slab. Its first 20 atoms and its next 20 are perfect crystal, which the lower and the upper lead continue.", "cell_A": [[5.2312, 0.0, 0.0], [-2.4564, 13.4973, 0.0], [0.0, 0.0, 47.0]], "atoms_A": [["W", -1.965, 10.798, 8.746], ["W", 0.405, 12.148, 8.746], ["W", 0.0, 0.0, 8.746], ["W", 2.37, 1.35, 8.746], ["W", -0.491, 2.699, 8.746], ["W", 1.879, 4.049, 8.746], ["W", -0.983, 5.399, 8.746], ["W", 1.387, 6.749, 8.746], ["W", -1.474, 8.098, 8.746], ["W", 0.896, 9.448, 8.746], ["W", -0.534, 10.123, 6.5], ["W", 1.836, 11.473, 6.5], ["W", -1.026, 12.822, 6.5], ["W", 3.801, 0.675, 6.5], ["W", 0.939, 2.025, 6.5], ["W", 3.309, 3.374, 6.5], ["W", 0.448, 4.724, 6.5], ["W", 2.818, 6.074, 6.5], ["W", -0.043, 7.424, 6.5], ["W", 2.327, 8.773, 6.5], ["W", 0.308, 12.235, 37.047], ["W", 5.135, 0.087, 37.047], ["W", 2.274, 1.437, 37.047], ["W", 4.644, 2.787, 37.047], ["W", 1.782, 4.137, 37.047], ["W", 4.152, 5.486, 37.047], ["W", 1.291, 6.836, 37.047], ["W", 3.661, 8.186, 37.047], ["W", 0.8, 9.535, 37.047], ["W", 3.17, 10.885, 37.047], ["W", -1.122, 12.91, 39.293], ["W", 3.704, 0.762, 39.293], ["W", 0.843, 2.112, 39.293], ["W", 3.213, 3.462, 39.293], ["W", 0.352, 4.811, 39.293], ["W", 2.722, 6.161, 39.293], ["W", -0.14, 7.511, 39.293], ["W", 2.23, 8.861, 39.293], ["W", -0.631, 10.21, 39.293], ["W", 1.739, 11.56, 39.293], ["W", -0.127, 13.476, 15.562], ["W", -0.193, 1.522, 15.565], ["W", 2.589, 3.072, 15.575], ["W", 0.107, 4.566, 15.5], ["W", 2.659, 6.061, 15.498], ["W", -0.049, 7.541, 15.513], ["W", 2.48, 9.014, 15.519], ["W", -0.189, 10.493, 15.522], ["W", 2.434, 11.978, 15.542], ["W", 0.49, 12.144, 13.215], ["W", 0.068, -0.002, 13.226], ["W", 2.375, 1.357, 13.226], ["W", 4.683, 2.715, 13.197], ["W", 1.798, 4.059, 13.226], ["W", 4.172, 5.412, 13.248], ["W", 1.341, 6.765, 13.264], ["W", -1.474, 8.12, 13.264], ["W", 0.94, 9.465, 13.247], ["W", -1.893, 10.801, 13.223], ["W", 1.853, 11.466, 10.99], ["W", -1.012, 12.821, 10.99], ["W", 3.81, 0.678, 10.984], ["W", 0.94, 2.036, 10.985], ["W", 3.292, 3.394, 10.985], ["W", 0.423, 4.743, 10.987], ["W", 2.796, 6.083, 10.996], ["W", -0.054, 7.426, 11.0], ["W", 2.328, 8.769, 10.996], ["W", -0.521, 10.115, 10.99], ["N", -1.874, 10.482, 16.817], ["N", 0.755, 11.941, 16.82], ["N", -1.821, 13.426, 16.806], ["N", 3.328, 1.418, 16.781], ["N", 0.806, 2.953, 16.746], ["N", 3.506, 4.523, 16.743], ["N", 0.863, 6.042, 16.773], ["N", 3.432, 7.534, 16.796], ["N", 0.766, 9.018, 16.808], ["Ti", -0.934, 9.0, 18.085], ["Ti", 1.683, 10.484, 18.092], ["Ti", -0.921, 11.97, 18.078], ["Ti", 1.728, 13.456, 18.067], ["Ti", 1.609, 1.467, 18.039], ["Ti", 4.258, 2.972, 18.013], ["Ti", 1.664, 4.482, 18.013], ["Ti", -0.94, 5.989, 18.041], ["Ti", 1.683, 7.503, 18.065], ["N", -0.06, 10.481, 19.257], ["N", 2.573, 11.979, 19.252], ["N", -0.018, 13.478, 19.234], ["N", -0.142, 1.479, 19.216], ["N", 2.507, 2.98, 19.199], ["N", -0.088, 4.48, 19.199], ["N", 2.54, 5.985, 19.211], ["N", -0.071, 7.484, 19.228], ["N", 2.548, 8.982, 19.247], ["Ti", 0.806, 8.973, 20.471], ["Ti", -1.805, 10.475, 20.472], ["Ti", 0.828, 11.979, 20.473], ["Ti", -1.759, 13.481, 20.47], ["Ti", 3.342, 1.489, 20.46], ["Ti", 0.756, 2.994, 20.451], ["Ti", 3.392, 4.488, 20.449], ["Ti", 0.794, 5.985, 20.453], ["Ti", 3.416, 7.483, 20.463], ["N", 1.691, 10.481, 21.705], ["N", -0.908, 11.979, 21.701], ["N", 1.73, 13.477, 21.69], ["N", 1.598, 1.48, 21.676], ["N", 4.241, 2.981, 21.667], ["N", 1.648, 4.481, 21.666], ["N", -0.951, 5.982, 21.672], ["N", 1.672, 7.484, 21.687], ["N", -0.936, 8.984, 21.699], ["Ti", 2.555, 8.983, 22.917], ["Ti", -0.047, 10.486, 22.919], ["Ti", 2.589, 11.985, 22.916], ["Ti", -0.005, 13.481, 22.905], ["Ti", -0.144, 1.477, 22.886], ["Ti", 2.493, 2.973, 22.876], ["Ti", -0.103, 4.473, 22.874], ["Ti", 2.526, 5.976, 22.877], ["Ti", -0.075, 7.479, 22.897], ["N", -1.798, 10.477, 24.128], ["N", 0.841, 11.977, 24.125], ["N", -1.746, 13.479, 24.115], ["N", 3.352, 1.481, 24.101], ["N", 0.759, 2.979, 24.091], ["N", 3.39, 4.477, 24.088], ["N", 0.785, 5.974, 24.095], ["N", 3.408, 7.475, 24.107], ["N", 0.801, 8.977, 24.122], ["Ti", -0.944, 8.973, 25.341], ["Ti", 1.69, 10.47, 25.344], ["Ti", -0.905, 11.965, 25.341], ["Ti", 1.74, 13.469, 25.331], ["Ti", 1.61, 1.478, 25.322], ["Ti", 4.254, 2.979, 25.32], ["Ti", 1.654, 4.484, 25.321], ["Ti", -0.957, 5.985, 25.322], ["Ti", 1.664, 7.474, 25.33], ["N", -0.063, 10.478, 26.594], ["N", 2.576, 11.978, 26.592], ["N", -0.006, 13.479, 26.575], ["N", -0.13, 1.479, 26.558], ["N", 2.508, 2.979, 26.54], ["N", -0.091, 4.476, 26.537], ["N", 2.532, 5.975, 26.548], ["N", -0.081, 7.474, 26.567], ["N", 2.539, 8.973, 26.584], ["Ti", 0.788, 8.969, 27.754], ["Ti", -1.814, 10.476, 27.783], ["Ti", 0.825, 11.985, 27.778], ["Ti", 0.7, -0.006, 27.751], ["Ti", 3.355, 1.501, 27.724], ["Ti", 0.772, 2.986, 27.714], ["Ti", 3.397, 4.472, 27.701], ["Ti", 0.781, 5.956, 27.709], ["Ti", 3.396, 7.455, 27.73], ["N", 1.573, 10.438, 29.052], ["N", -0.948, 12.011, 29.046], ["N", 4.217, 0.042, 29.008], ["N", 1.675, 1.529, 28.985], ["N", 1.721, 4.47, 28.977], ["N", 4.326, 3.012, 28.973], ["N", -0.923, 5.935, 28.986], ["N", 1.641, 7.422, 28.999], ["N", -1.02, 8.915, 29.023], ["W", -1.98, 10.879, 32.569], ["W", 0.363, 12.223, 32.597], ["W", 5.124, 0.084, 32.563], ["W", 2.203, 1.442, 32.57], ["W", 4.561, 2.793, 32.578], ["W", 1.714, 4.135, 32.568], ["W", 4.114, 5.471, 32.544], ["W", 1.298, 6.817, 32.528], ["W", 3.714, 8.173, 32.53], ["W", 0.88, 9.525, 32.548], ["W", 1.756, 11.543, 34.807], ["W", -1.123, 12.901, 34.809], ["W", 3.695, 0.761, 34.809], ["W", 0.829, 2.115, 34.803], ["W", 3.196, 3.47, 34.804], ["W", 0.34, 4.82, 34.802], ["W", 2.722, 6.166, 34.796], ["W", -0.126, 7.509, 34.793], ["W", 2.254, 8.851, 34.798], ["W", -0.606, 10.192, 34.807], ["W", -0.018, 1.481, 30.231], ["W", 0.033, 4.461, 30.273], ["W", 2.59, 5.94, 30.274], ["W", -0.114, 7.412, 30.281], ["W", 2.409, 8.894, 30.296], ["W", -0.258, 10.389, 30.288], ["W", 0.055, 13.441, 30.231], ["W", 2.505, 11.884, 30.213], ["W", 2.648, 2.977, 30.254]]}, "run_times": ["r²SCAN relaxation of a bulk crystal, in our DFT code, 2 runs (1 to 2 atoms): 4 to 5 s each on 8 vCPUs (AMD EPYC).", "r²SCAN relaxation of the bulk crystals on their common plane lattice, in our DFT code (2 atoms): 70 s on 16 vCPUs (AMD EPYC).", "search for the stack's forms with the learned potentials PET-MAD-XS and PET-MAD, 2 runs (197 atoms): 1,506 to 1,945 s each on 16 vCPUs (AMD EPYC).", "r²SCAN relaxation of the stack, in our DFT code, 5 runs (196 to 197 atoms): 40 to 67 s each on one H100.", "r²SCAN single point of a strained bulk crystal, in our DFT code (1 atoms): 48 s on 16 vCPUs (AMD EPYC).", "r²SCAN single point, in our DFT code, 2 runs (148 to 197 atoms): 90 to 113 s each on one H100.", "r²SCAN relaxation of one of the parted halves, in our DFT code (148 atoms): 41 s on one H100.", "PBEsol relaxation of a bulk crystal, in our DFT code (1 atoms): 8 s on 16 vCPUs (AMD EPYC).", "PBEsol single point, in our DFT code (148 atoms): 3,011 s on 32 vCPUs (Intel Xeon).", "RPBE relaxation of a bulk crystal, in our DFT code (1 atoms): 7 s on 16 vCPUs (AMD EPYC).", "RPBE single point, in our DFT code, in which at least one calculation stopped for want of memory: 611 s on 32 vCPUs (Intel Xeon).", "RPBE single point, in our DFT code, 2 runs (148 to 197 atoms): 56 to 65 s each on one H100.", "r²SCAN relaxation of one of the parted halves, in our DFT code (50 atoms): 83 s on 16 vCPUs (AMD EPYC).", "r²SCAN single point, in our DFT code (50 atoms): 1,163 s on 16 vCPUs (AMD EPYC).", "PBEsol single point, in our DFT code (50 atoms): 354 s on 16 vCPUs (AMD EPYC).", "RPBE single point, in our DFT code (50 atoms): 543 s on 16 vCPUs (AMD EPYC).", "PBEsol single point, in our DFT code (197 atoms): 62 s on one H100.", "PBEsol single point of a strained bulk crystal, in our DFT code (1 atoms): 27 s on 16 vCPUs (AMD EPYC).", "RPBE single point of a strained bulk crystal, in our DFT code (1 atoms): 32 s on 16 vCPUs (AMD EPYC).", "r²SCAN transmission in our DFT code (297 atoms): 150 s on one H100.", "PBEsol transmission in our DFT code (297 atoms): 157 s on one H100.", "LAK transmission in our DFT code (297 atoms): 176 s on one H100.", "transmission in our DFT code, with no result as it ran out of memory: 208 s on one H100.", "PBEsol+SOC transmission in our DFT code, in which at least one calculation stopped for want of memory: 12 s on 32 vCPUs (Intel Xeon).", "PBEsol+SOC transmission in our DFT code (297 atoms): 1,255 s on one H100."]}